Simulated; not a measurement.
{"formula": "Ba2TiO4", "space_group": "P2_1/c", "property": "a calculation that gave no result", "of": "the cohesive energy", "method": {"name": "diffusion Monte Carlo on cohesion, starting from the crystal as relaxed in r²SCAN", "program": "Quantum ESPRESSO 7.5; QMCPACK 4.4.0", "in_general": "Fixed-node diffusion Monte Carlo on LDA's orbitals with ccECP pseudopotentials, extrapolated from two supercells and two time steps, without vibrations or spin–orbit coupling. In our tests this set-up missed twelve simple crystals' measurements without zero-point energy (Goldzak et al., 2022) by 0.05 eV per atom on average and 0.12 at most. r²SCAN's average was 0.06. This set-up missed some compounds of Ti or later groups' metals by up to 0.8. Quantum ESPRESSO gives the crystal's orbitals and size corrections, and QMCPACK its energy. The free atoms are QMCPACK's on PySCF's orbitals, or PySCF's alone for H, Li, Be, Na and Mg. Our own scripts extrapolate the energies."}, "notes": ["Its times may leave out other runs that it had begun."], "structure": {"cell": {"a": 6.148, "b": 7.682, "c": 11.873, "beta": 117.45}, "sites": [["Ba", "4e", 0.0251, -0.0011, 0.3007], ["Ba", "4e", 0.3069, 0.1594, 0.0743], ["Ti", "4e", 0.3434, 0.72, 0.0828], ["O", "4e", 0.1424, 0.6755, 0.6375], ["O", "4e", 0.2591, 0.6813, 0.4281], ["O", "4e", 0.2791, 0.0091, 0.5655], ["O", "4e", 0.3336, 0.2397, 0.8116]], "relaxed_in": "r²SCAN", "starting_structure": "a measured one from the Crystallography Open Database"}, "notes_on_the_results": {"notes": ["The calculation failed on Ba₂TiO₄ in P2_1/c. In one of its supercells the walk, or the fit of its trial wavefunction, was unstable."]}, "run_times": {"this_calculation": ["Quantum ESPRESSO, LDA ground states without and with the KZK finite-size correction (28 atoms, 32 k-points, 500 Ry cutoff): 77 min on 32 vCPUs (Intel Xeon)."]}}